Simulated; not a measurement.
{"formula": "NaI3O8", "space_group": "P-4", "property": "point defect", "of": {"defect": "interstitial Na"}, "method": {"name": "r²SCAN supercell at one k-point, searched from several starting structures in PBEsol, corrected for its size, and set against HSE06's band edges", "program": "VASP 6.6.1, with our DFT code for the band edges and the permittivity, and pydefect 0.10.1 for the correction"}, "notes": ["Charges from +1 to −1 were calculated, in a supercell of 48 atoms whose images lie 10.0 Å apart. There, at one mean-value k-point, away from Γ, VASP relaxed seven defect structures with PBEsol, and then, with r²SCAN, the best at each charge that the defect held. A relaxation stops, often at its first step in the second functional, once it is predicted to gain under 4 meV more in the first or 8 meV in the second, and that gain is counted. One that runs out of steps may have up to 50 meV left. The size correction (after Kumagai and Oba) uses a static permittivity of 7.1 to 17.6 by axis.", "Only its likeliest places were calculated, so a lower one may have been missed. Only the nearest neighbours are listed, so longer bonds may be left out. HSE06 often makes so wide a gap too narrow, by a few tenths of an eV or, in the widest, by over 2 eV, so levels may lie further from one edge or both than is given, and one just inside the true gap may be missed. The edges' error also passes into the formation energies of charged states, and of those with a shallow or localised carrier.", "The remaining notes are on the crystal's structure and ground state.", "The gap in r²SCAN is typically 20 to 30% too narrow, by our tests."], "caution": "Some of these results are doubtful; see the notes after them.", "values": {"host_band_gap_eV": 4.65, "stable_charges": [1], "further_charges_may_be_stable": true, "transition_levels": [], "formation_energy_with_fermi_level_at_valence_band_top_eV": {"+1": -0.97}, "formation_energy_with_fermi_level_in_mid_gap_eV": 1.36, "growth_for_these_energies": {"chemical_potentials_from_elements_at_0_K_eV": {"Na": -3.91}, "in_equilibrium_with": ["solid NaIO₃ from the Materials Project"]}}, "structure": {"cell": {"a": 8.15, "c": 5.766}, "sites": [["Na", "1a", 0, 0, 0], ["Na", "1c", 0.5, 0.5, 0], ["I", "2g", 0, 0.5, 0.1059], ["I", "4h", 0.23, 0.2482, 0.613], ["O", "4h", 0.0133, 0.2257, 0.6583], ["O", "4h", 0.0891, 0.7343, 0.1412], ["O", "4h", 0.1675, 0.4472, 0.3017], ["O", "4h", 0.2682, 0.4272, 0.7873]], "relaxed_in": "r²SCAN", "starting_structure": "a calculated one from the Materials Project"}, "ground_state": {"method": "r²SCAN", "program": "our DFT code", "energy_above_hull_meV_per_atom": 0, "magnetic_order": "none"}, "notes_on_the_results": {"notes": ["Aligned by the mean electrostatic potential, HSE06's valence-band top lies 0.65 eV below r²SCAN's, and its conduction-band bottom 0.29 eV above r²SCAN's, whose gap is 3.72 eV with the supercell's settings. These values leave out spin–orbit coupling, which narrows the ground state's gap by 0.09 eV. Unless it is said below, a deep level stays put while those edges move, so its depth changes by that edge's shift.", "At a charge of +1, it has 5 O at 2.24 to 2.43 Å. At a charge of −1, it has 5 O at 2.22 to 2.37 Å, and one O atom has moved 1.2 Å towards it.", "By these energies the crystal can't form from I₂ and O₂ at 1000 K and 1 bar (−1.06 eV for I and −1.10 eV for O), so the growth that needs the least of those gases is taken, whether or not it is the best. From its element at 0 K, whatever else that would form, it costs 3.91 eV less.", "At a charge of −1 the defect has more electrons than its kind usually holds. The extra electrons may be trapped on the host's atoms beside it, and no run shows whether they would be lower if trapped far away.", "At a charge of −1, but for the move of the conduction-band bottom to HSE06's, electrons are bound hardly more deeply than in the perfect crystal, if at all, and may lie on the host. So that charge isn't counted. Whether a charge more negative than +1 is stable isn't known, since that turns on an energy that this method can't give.", "These numbers aren't settled, and are only for information. With the Fermi level at the valence-band top, the formation energy came out at 2.65 eV at a charge of 0 and 4.96 eV at −1. Counted from the valence-band top, the runs put the level (+1/−1) at 2.96 eV.", "With the Fermi level less than 0.97 eV above the valence-band top its energy is below zero, so it would form until it had pushed the Fermi level back."], "on_the_method": {"known_error": "This sort of defect wasn't checked systematically, but donors' levels deeper than 0.1 eV were 0.4 eV from measured ones on average, and anion vacancies' 0.6 eV; formation energies were 0.5 eV off for Schottky and Frenkel pairs, nearly all in halides, and a like calculation of neutral oxygen vacancies was 0.8 eV off."}}, "run_times": {"this_property": ["Our DFT code, r²SCAN single point (24 atoms, 24 k-points): 20 s on 4 vCPUs (Intel Xeon).", "Our DFT code, HSE06 single point with band energies (24 atoms, 16 k-points, bands at 2 k-points): 1.9 min on 16 vCPUs (AMD EPYC).", "Our DFT code, r²SCAN single point with band energies (24 atoms, 54 k-points, bands at 4 k-points): 25 s on 4 vCPUs (AMD EPYC).", "Our DFT code, r²SCAN DFPT Γ-point phonons, permittivity and Born charges with their ground state (24 atoms, 24 k-points, 96-point k-mesh for the field's response in a reduced basis): 22 min on 16 vCPUs (Intel Xeon).", "pydefect, finite-size charge corrections, 7 runs: 1 to 4 s each on 4 vCPUs, summing to 16 s.", "Its runs, timed or not, include those on the perfect crystal, and any on an element, but not those behind its hull of competing phases."]}}